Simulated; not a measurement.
{"material": "amorphous Al₀.₉Ga₀.₁O₁.₅ on InGaP₂", "family": "amorphous insulators on silicon, germanium and other cubic channels", "design": {"channel": "InGaP2", "host": "Al", "guest": "Ga", "share": 0.1, "nitrogen": 0}, "what": "one periodic stack of amorphous Al₀.₉Ga₀.₁O₁.₅ and InGaP₂(001), with two interfaces", "formula": "Al56Ga30In24O105P40", "method": "A stack is periodic, with two abrupt interfaces on InGaP₂(001), and has no native oxide, interlayer, hydrogen or fixed charge. Both of the channel's faces end in Ga and In. The insulator has just enough extra anions to take the electrons of the faces' cut bonds. The channel is an unstrained, ordered cell of eight atoms, and not a random alloy. The insulator was melted and quenched between the faces by the learned potential PET-MAD, with every mass set to 25 u, under restraints that keep the channel whole, its back bonds free of anions, the anions apart and the film unpolarised. Then r²SCAN relaxed it for up to about eight steps at one k-point, with the channel's inner planes held, and lined up the two sides by the potentials at their atoms. The insulator's edges are medians over 6 cells of the glass alone, which PET-MAD quenched and r²SCAN relaxed. They are from PBE0 with 1/ε∞ of exact exchange, in one snapshot of PET-MAD's zero-point and 300 K vibrations. The channel's edges are HSE06's at r²SCAN's lattice, with the valence edge raised as spin–orbit coupling raises r²SCAN's. The code is our DFT code, but for the channel's lattice and spin–orbit shift and the glass's ε∞, which are VASP's.", "check_against_measurements": {"summary": "This method failed its check, against internal photoemission from one group on 12 channels and photoemission from seven groups on silicon. Between channels, a change in the insulator's conduction edge over the channel's valence edge was 0.68 eV off (root mean square), where 0.5 was allowed and predicting no change gives 0.70. A change of insulator was 0.69 eV off for electrons, against 0.64, and 0.87 for holes, against 0.92. Without silica, both were about twice as far off as predicting no change. Against internal photoemission, the conduction edges of insulators other than silica lay 0.5 eV too low on silicon, on average, and 0.5 eV too high on germanium. Barriers for holes were 0.7 eV too high on average, and Al₂O₃'s and HfO₂'s on silicon 0.9 to 2.3 eV too high. Nine of the alloy channels weren't compared, SiGe among them. The channel's gap, which the barrier for electrons subtracts, is unchecked, as are the density, the permittivity and the bonds.", "properties": {}}, "caveats": ["The potential feels no long-range field, and it sets where the ions near the interface end up, and so the interface's dipole. Melting eight pairs again in r²SCAN moved their mean barriers by up to 0.7 eV, and the standard errors leave that out.", "A stack has a gap if r²SCAN gives it over 0.3 eV at its one k-point. The others are averaged in, and the mean is unsound if they are the majority.", "By our own rule, a cell is partly crystallised if its cations' strongest Bragg peak is over half a perfect crystal's. Glassy ones have 0.15 to 0.4 of it, and some lie between.", "The hybrid's gaps of these glasses can miss those of real films by about 2 eV either way. Silica's is 9.9 eV against a measured 8.9 (Afanas'ev and Stesmans, 2000)."], "this_stack": {"electron_barrier_ev": 1.614, "hole_barrier_ev": 3.441, "r2scan_gap_at_one_k_point_ev": 1.863}, "mean_of_all_stacks": {"electron_barrier_ev": 1.693, "hole_barrier_ev": 3.363, "percent_with_a_gap": 100.0}, "partly_crystallised": false, "strongest_bragg_peak_of_the_cations": 0.245, "mean_atom_of_the_channel_faces": {"bonds_to_insulator_anions": 2.312, "bonds_to_insulator_cations": 0.5, "bonds_along_the_face": 0.0, "share_with_under_four_bonds": 0.062}, "largest_force_left_ev_angstrom": 0.073, "quench_ps": 14.1, "structure_from_learned_potential": {"lattice_angstrom": [[11.355, 0.0, 0.0], [0.0, 11.355, 0.0], [0.0, 0.0, 30.939]], "sites_fractional": [["Ga", 0.0452, 0.027, 0.447], ["In", 0.2714, 0.2763, 0.4671], ["Ga", 0.9847, 0.4695, 0.4548], ["In", 0.2752, 0.7457, 0.4679], ["Ga", 0.5387, 0.0354, 0.4648], ["In", 0.7604, 0.2436, 0.4548], ["Ga", 0.5188, 0.4973, 0.4528], ["In", 0.7375, 0.7185, 0.4526], ["P", 0.1255, 0.3703, 0.4135], ["P", 0.399, 0.1369, 0.4195], ["P", 0.1358, 0.865, 0.4126], ["P", 0.3931, 0.6277, 0.4135], ["P", 0.6253, 0.3676, 0.4093], ["P", 0.9014, 0.1279, 0.4092], ["P", 0.6103, 0.8718, 0.4168], ["P", 0.8938, 0.6163, 0.4093], ["Ga", 0.0083, 0.2551, 0.3651], ["In", 0.2623, 0.0066, 0.3693], ["Ga", 0.0059, 0.753, 0.3668], ["In", 0.252, 0.5047, 0.3678], ["Ga", 0.5028, 0.2504, 0.3666], ["In", 0.7511, 0.9971, 0.3695], ["Ga", 0.5011, 0.753, 0.367], ["In", 0.7525, 0.4993, 0.3647], ["P", 0.1144, 0.125, 0.3211], ["P", 0.3856, 0.375, 0.3211], ["P", 0.1144, 0.625, 0.3211], ["P", 0.3856, 0.875, 0.3211], ["P", 0.6144, 0.125, 0.3211], ["P", 0.8856, 0.375, 0.3211], ["P", 0.6144, 0.625, 0.3211], ["P", 0.8856, 0.875, 0.3211], ["Ga", 0.0, 0.0, 0.2752], ["In", 0.25, 0.25, 0.2752], ["Ga", 0.0, 0.5, 0.2752], ["In", 0.25, 0.75, 0.2752], ["Ga", 0.5, 0.0, 0.2752], ["In", 0.75, 0.25, 0.2752], ["Ga", 0.5, 0.5, 0.2752], ["In", 0.75, 0.75, 0.2752], ["P", 0.1144, 0.375, 0.2294], ["P", 0.3856, 0.125, 0.2294], ["P", 0.1144, 0.875, 0.2294], ["P", 0.3856, 0.625, 0.2294], ["P", 0.6144, 0.375, 0.2294], ["P", 0.8856, 0.125, 0.2294], ["P", 0.6144, 0.875, 0.2294], ["P", 0.8856, 0.625, 0.2294], ["Ga", 0.0, 0.25, 0.1835], ["In", 0.25, 0.0, 0.1835], ["Ga", 0.0, 0.75, 0.1835], ["In", 0.25, 0.5, 0.1835], ["Ga", 0.5, 0.25, 0.1835], ["In", 0.75, 0.0, 0.1835], ["Ga", 0.5, 0.75, 0.1835], ["In", 0.75, 0.5, 0.1835], ["P", 0.1144, 0.125, 0.1376], ["P", 0.3856, 0.375, 0.1376], ["P", 0.1144, 0.625, 0.1376], ["P", 0.3856, 0.875, 0.1376], ["P", 0.6144, 0.125, 0.1376], ["P", 0.8856, 0.375, 0.1376], ["P", 0.6144, 0.625, 0.1376], ["P", 0.8856, 0.875, 0.1376], ["Ga", 0.9948, 0.0054, 0.0947], ["In", 0.2434, 0.2627, 0.0895], ["Ga", 0.9954, 0.5052, 0.0915], ["In", 0.248, 0.7516, 0.0919], ["Ga", 0.4929, 0.0067, 0.0926], ["In", 0.7394, 0.2657, 0.0895], ["Ga", 0.4937, 0.5022, 0.0888], ["In", 0.7478, 0.7511, 0.0928], ["P", 0.1131, 0.3989, 0.0432], ["P", 0.3826, 0.1338, 0.0463], ["P", 0.1171, 0.8906, 0.0489], ["P", 0.3675, 0.6218, 0.0432], ["P", 0.6121, 0.3963, 0.0368], ["P", 0.8798, 0.1284, 0.0508], ["P", 0.6169, 0.8862, 0.0507], ["P", 0.869, 0.6187, 0.0425], ["Ga", 0.9872, 0.2608, 0.0091], ["In", 0.2279, 0.0333, 0.9996], ["Ga", 0.9669, 0.7834, 0.0201], ["In", 0.228, 0.5241, 0.9816], ["Ga", 0.505, 0.2436, 0.9975], ["In", 0.7418, 0.0191, 0.003], ["Ga", 0.4815, 0.7732, 0.0126], ["In", 0.695, 0.5666, 0.9811], ["O", 0.3485, 0.833, 0.6802], ["O", 0.3093, 0.0453, 0.8433], ["Ga", 0.7095, 0.764, 0.6135], ["Al", 0.9959, 0.6706, 0.5184], ["O", 0.169, 0.1129, 0.4769], ["Al", 0.0988, 0.4086, 0.5552], ["O", 0.1241, 0.845, 0.7299], ["O", 0.9595, 0.3415, 0.5679], ["O", 0.3873, 0.8913, 0.9922], ["Al", 0.6612, 0.7084, 0.7326], ["Al", 0.2656, 0.7188, 0.6515], ["O", 0.9672, 0.7654, 0.5635], ["O", 0.7325, 0.5812, 0.8637], ["Al", 0.4957, 0.7861, 0.6838], ["O", 0.8239, 0.9823, 0.5464], ["Al", 0.9592, 0.1307, 0.7114], ["O", 0.7167, 0.9584, 0.939], ["O", 0.1411, 0.3238, 0.6105], ["O", 0.3272, 0.607, 0.5172], ["O", 0.6241, 0.5959, 0.4836], ["O", 0.3384, 0.5831, 0.6403], ["Ga", 0.1962, 0.2586, 0.672], ["O", 0.5472, 0.4616, 0.6492], ["O", 0.003, 0.2557, 0.9025], ["Ga", 0.134, 0.9682, 0.6276], ["O", 0.9193, 0.2405, 0.8183], ["O", 0.7057, 0.0882, 0.6889], ["O", 0.2366, 0.9771, 0.9344], ["O", 0.1228, 0.7874, 0.6426], ["Al", 0.4302, 0.4016, 0.9179], ["Al", 0.4618, 0.6525, 0.9222], ["O", 0.0276, 0.4169, 0.7548], ["O", 0.2213, 0.6586, 0.8547], ["O", 0.899, 0.8468, 0.888], ["O", 0.4368, 0.3908, 0.487], ["Al", 0.3132, 0.216, 0.848], ["Al", 0.6615, 0.9796, 0.8369], ["O", 0.5437, 0.0666, 0.5268], ["O", 0.3827, 0.3622, 0.8643], ["O", 0.9977, 0.8656, 0.8047], ["Al", 0.383, 0.5732, 0.7397], ["O", 0.6116, 0.8553, 0.7104], ["O", 0.2536, 0.2272, 0.7286], ["Al", 0.6966, 0.2295, 0.7246], ["O", 0.4206, 0.4195, 0.7445], ["O", 0.22, 0.1848, 0.8935], ["Al", 0.4863, 0.5827, 0.6196], ["O", 0.7271, 0.589, 0.6968], ["O", 0.6154, 0.144, 0.9714], ["Al", 0.9726, 0.2918, 0.6258], ["O", 0.5811, 0.4573, 0.9191], ["O", 0.1433, 0.8545, 0.8723], ["O", 0.2568, 0.6443, 0.7145], ["O", 0.8627, 0.7039, 0.6367], ["O", 0.5447, 0.2132, 0.6123], ["Al", 0.7517, 0.9331, 0.6962], ["O", 0.381, 0.5585, 0.7979], ["O", 0.0839, 0.646, 0.7854], ["Al", 0.0343, 0.4578, 0.6986], ["Al", 0.3639, 0.6774, 0.8328], ["O", 0.3191, 0.8991, 0.5096], ["Al", 0.2066, 0.7391, 0.9039], ["Al", 0.7756, 0.1864, 0.8387], ["Ga", 0.3491, 0.8946, 0.5699], ["O", 0.754, 0.4836, 0.5528], ["O", 0.9338, 0.4105, 0.6605], ["Al", 0.8332, 0.3666, 0.5353], ["O", 0.6988, 0.0679, 0.4707], ["O", 0.8854, 0.8774, 0.9847], ["O", 0.2098, 0.9939, 0.576], ["O", 0.5576, 0.7181, 0.6365], ["Al", 0.0787, 0.5078, 0.8973], ["O", 0.0745, 0.4241, 0.8469], ["Al", 0.9156, 0.8762, 0.5262], ["Al", 0.0844, 0.7458, 0.8321], ["O", 0.8603, 0.2355, 0.7317], ["Al", 0.6992, 0.486, 0.7849], ["Al", 0.3849, 0.9564, 0.8056], ["O", 0.3646, 0.2879, 0.6657], ["O", 0.6951, 0.7293, 0.5581], ["O", 0.8707, 0.3138, 0.9737], ["Al", 0.2015, 0.1337, 0.7682], ["Al", 0.6508, 0.5875, 0.5412], ["Ga", 0.3752, 0.4587, 0.5358], ["Al", 0.8632, 0.6253, 0.8919], ["O", 0.5934, 0.4282, 0.8228], ["O", 0.8507, 0.4668, 0.7964], ["O", 0.7686, 0.3184, 0.8793], ["Al", 0.0098, 0.516, 0.8071], ["O", 0.4547, 0.9614, 0.6035], ["Al", 0.8181, 0.8429, 0.9349], ["Al", 0.8838, 0.3412, 0.9193], ["O", 0.3749, 0.8073, 0.8054], ["O", 0.0285, 0.9582, 0.5031], ["O", 0.0062, 0.6163, 0.7032], ["Al", 0.8621, 0.6642, 0.6908], ["Al", 0.9064, 0.3312, 0.7727], ["O", 0.2974, 0.7546, 0.592], ["Al", 0.6991, 0.1769, 0.6382], ["Al", 0.0535, 0.23, 0.8484], ["Al", 0.6088, 0.0623, 0.9225], ["O", 0.159, 0.5408, 0.5839], ["O", 0.9226, 0.4922, 0.9137], ["O", 0.8714, 0.377, 0.4784], ["O", 0.0627, 0.0785, 0.7526], ["Al", 0.7092, 0.0868, 0.5295], ["O", 0.5018, 0.6623, 0.7198], ["O", 0.6984, 0.3028, 0.6699], ["O", 0.888, 0.7587, 0.4903], ["O", 0.8133, 0.0272, 0.8283], ["O", 0.3642, 0.4002, 0.5928], ["O", 0.1821, 0.2242, 0.8134], ["O", 0.5337, 0.0132, 0.8021], ["O", 0.6645, 0.8324, 0.8449], ["Al", 0.1387, 0.2575, 0.9324], ["O", 0.9765, 0.9475, 0.6168], ["O", 0.9008, 0.9831, 0.714], ["O", 0.7928, 0.6869, 0.9378], ["O", 0.5137, 0.5526, 0.5652], ["O", 0.2998, 0.0061, 0.7586], ["O", 0.1583, 0.4097, 0.9335], ["O", 0.6852, 0.0732, 0.5916], ["O", 0.1396, 0.7292, 0.5152], ["O", 0.9859, 0.635, 0.8556], ["Al", 0.668, 0.4373, 0.8738], ["O", 0.4965, 0.6552, 0.8655], ["Al", 0.3995, 0.2802, 0.7219], ["O", 0.1278, 0.635, 0.9344], ["Al", 0.6346, 0.6882, 0.8397], ["O", 0.678, 0.3978, 0.7395], ["Al", 0.437, 0.4081, 0.8088], ["O", 0.1139, 0.1794, 0.9803], ["O", 0.5313, 0.2002, 0.7298], ["Al", 0.5421, 0.1611, 0.7849], ["O", 0.4054, 0.2947, 0.9561], ["Ga", 0.183, 0.9954, 0.5173], ["Al", 0.6707, 0.447, 0.685], ["O", 0.3534, 0.7683, 0.9183], ["O", 0.6544, 0.1123, 0.8706], ["O", 0.759, 0.9049, 0.638], ["O", 0.2214, 0.3678, 0.5226], ["O", 0.8078, 0.7808, 0.7228], ["O", 0.6896, 0.2038, 0.7894], ["O", 0.1782, 0.4306, 0.6795], ["Al", 0.3796, 0.914, 0.9369], ["Al", 0.2531, 0.9287, 0.7116], ["O", 0.4833, 0.989, 0.9095], ["O", 0.3672, 0.5363, 0.9345], ["O", 0.4191, 0.2417, 0.8024], ["O", 0.023, 0.5209, 0.5119], ["Al", 0.0061, 0.9299, 0.7531], ["Al", 0.5309, 0.0783, 0.584], ["Al", 0.8353, 0.0169, 0.6042], ["Al", 0.4673, 0.3359, 0.628], ["Al", 0.9384, 0.9518, 0.8492], ["Al", 0.1201, 0.6877, 0.7334], ["O", 0.5559, 0.69, 0.9656], ["O", 0.8582, 0.1686, 0.6224], ["O", 0.7543, 0.2339, 0.5256], ["O", 0.2088, 0.0291, 0.6723], ["Al", 0.1865, 0.0167, 0.8808], ["O", 0.6604, 0.6396, 0.7845], ["Al", 0.9816, 0.7876, 0.6183], ["O", 0.0474, 0.0628, 0.8582], ["Al", 0.2371, 0.4547, 0.6254], ["Al", 0.2275, 0.6581, 0.555], ["O", 0.0436, 0.1976, 0.6701]]}, "structure_after_r2scan": {"lattice_angstrom": [[11.355, 0.0, 0.0], [0.0, 11.355, 0.0], [0.0, 0.0, 30.939]], "sites_fractional": [["Ga", 0.0414, 0.0217, 0.4478], ["In", 0.2648, 0.2698, 0.4674], ["Ga", 0.9792, 0.4635, 0.4557], ["In", 0.2678, 0.7392, 0.4687], ["Ga", 0.5352, 0.0288, 0.4645], ["In", 0.7559, 0.2367, 0.4552], ["Ga", 0.513, 0.4913, 0.4534], ["In", 0.7321, 0.7112, 0.4529], ["P", 0.1216, 0.3669, 0.4139], ["P", 0.3967, 0.1339, 0.4197], ["P", 0.1325, 0.8611, 0.413], ["P", 0.39, 0.6249, 0.4142], ["P", 0.6222, 0.3635, 0.4099], ["P", 0.8994, 0.1243, 0.4093], ["P", 0.6072, 0.8662, 0.417], ["P", 0.8916, 0.6127, 0.4098], ["Ga", 0.0057, 0.2528, 0.365], ["In", 0.2597, 0.004, 0.3698], ["Ga", 0.0033, 0.7505, 0.3669], ["In", 0.2495, 0.5018, 0.3681], ["Ga", 0.4999, 0.2479, 0.3665], ["In", 0.7481, 0.9939, 0.3697], ["Ga", 0.4981, 0.7497, 0.3669], ["In", 0.7498, 0.496, 0.365], ["P", 0.1144, 0.125, 0.3211], ["P", 0.3856, 0.375, 0.3211], ["P", 0.1144, 0.625, 0.3211], ["P", 0.3856, 0.875, 0.3211], ["P", 0.6144, 0.125, 0.3211], ["P", 0.8856, 0.375, 0.3211], ["P", 0.6144, 0.625, 0.3211], ["P", 0.8856, 0.875, 0.3211], ["Ga", 0.0, 0.0, 0.2752], ["In", 0.25, 0.25, 0.2752], ["Ga", 0.0, 0.5, 0.2752], ["In", 0.25, 0.75, 0.2752], ["Ga", 0.5, 0.0, 0.2752], ["In", 0.75, 0.25, 0.2752], ["Ga", 0.5, 0.5, 0.2752], ["In", 0.75, 0.75, 0.2752], ["P", 0.1144, 0.375, 0.2294], ["P", 0.3856, 0.125, 0.2294], ["P", 0.1144, 0.875, 0.2294], ["P", 0.3856, 0.625, 0.2294], ["P", 0.6144, 0.375, 0.2294], ["P", 0.8856, 0.125, 0.2294], ["P", 0.6144, 0.875, 0.2294], ["P", 0.8856, 0.625, 0.2294], ["Ga", 0.0, 0.25, 0.1835], ["In", 0.25, 0.0, 0.1835], ["Ga", 0.0, 0.75, 0.1835], ["In", 0.25, 0.5, 0.1835], ["Ga", 0.5, 0.25, 0.1835], ["In", 0.75, 0.0, 0.1835], ["Ga", 0.5, 0.75, 0.1835], ["In", 0.75, 0.5, 0.1835], ["P", 0.1144, 0.125, 0.1376], ["P", 0.3856, 0.375, 0.1376], ["P", 0.1144, 0.625, 0.1376], ["P", 0.3856, 0.875, 0.1376], ["P", 0.6144, 0.125, 0.1376], ["P", 0.8856, 0.375, 0.1376], ["P", 0.6144, 0.625, 0.1376], ["P", 0.8856, 0.875, 0.1376], ["Ga", 0.9948, 0.0043, 0.0948], ["In", 0.2434, 0.2615, 0.0899], ["Ga", 0.995, 0.5047, 0.0921], ["In", 0.2477, 0.7514, 0.0919], ["Ga", 0.4936, 0.0044, 0.0921], ["In", 0.7368, 0.2669, 0.0894], ["Ga", 0.491, 0.5019, 0.0883], ["In", 0.747, 0.7524, 0.093], ["P", 0.1076, 0.3932, 0.0438], ["P", 0.379, 0.1301, 0.0463], ["P", 0.1152, 0.8893, 0.0487], ["P", 0.36, 0.6157, 0.0433], ["P", 0.6078, 0.3934, 0.0362], ["P", 0.8743, 0.1241, 0.0518], ["P", 0.6129, 0.8809, 0.0491], ["P", 0.8687, 0.6176, 0.0433], ["Ga", 0.9786, 0.2565, 0.0101], ["In", 0.2247, 0.0308, 0.999], ["Ga", 0.9651, 0.7817, 0.0195], ["In", 0.212, 0.5154, 0.9818], ["Ga", 0.4981, 0.2394, 0.997], ["In", 0.7383, 0.0169, 0.0026], ["Ga", 0.474, 0.7654, 0.0121], ["In", 0.6954, 0.5675, 0.986], ["O", 0.3372, 0.8223, 0.6812], ["O", 0.2948, 0.0353, 0.8446], ["Ga", 0.6992, 0.7548, 0.614], ["Al", 0.9869, 0.662, 0.5192], ["O", 0.1645, 0.1065, 0.4781], ["Al", 0.091, 0.3996, 0.5559], ["O", 0.1119, 0.8336, 0.7311], ["O", 0.9523, 0.3318, 0.5689], ["O", 0.3817, 0.8863, 0.9926], ["Al", 0.6496, 0.6977, 0.733], ["Al", 0.254, 0.7074, 0.6528], ["O", 0.9596, 0.7567, 0.5644], ["O", 0.719, 0.5772, 0.8652], ["Al", 0.4847, 0.7764, 0.6842], ["O", 0.8166, 0.9746, 0.5469], ["Al", 0.9454, 0.119, 0.7114], ["O", 0.7143, 0.9563, 0.9379], ["O", 0.1336, 0.3121, 0.6117], ["O", 0.3193, 0.5983, 0.5185], ["O", 0.6186, 0.5892, 0.484], ["O", 0.3294, 0.5732, 0.6411], ["Ga", 0.1844, 0.2491, 0.6717], ["O", 0.5369, 0.4512, 0.6495], ["O", 0.9812, 0.2439, 0.9034], ["Ga", 0.123, 0.9576, 0.6285], ["O", 0.9038, 0.2273, 0.8197], ["O", 0.694, 0.0777, 0.6894], ["O", 0.2304, 0.9693, 0.9342], ["O", 0.1112, 0.7753, 0.6441], ["Al", 0.4101, 0.3898, 0.917], ["Al", 0.4555, 0.6302, 0.9227], ["O", 0.015, 0.4041, 0.7555], ["O", 0.2105, 0.6481, 0.8554], ["O", 0.8812, 0.8218, 0.8869], ["O", 0.4301, 0.3839, 0.4871], ["Al", 0.2943, 0.2059, 0.8473], ["Al", 0.6425, 0.9711, 0.8388], ["O", 0.5365, 0.0589, 0.5266], ["O", 0.3634, 0.3508, 0.8635], ["O", 0.9844, 0.8528, 0.8055], ["Al", 0.3709, 0.5631, 0.7397], ["O", 0.6007, 0.8451, 0.711], ["O", 0.2409, 0.2176, 0.7283], ["Al", 0.6841, 0.2185, 0.7251], ["O", 0.4081, 0.4096, 0.7445], ["O", 0.1959, 0.1773, 0.892], ["Al", 0.4768, 0.5725, 0.6199], ["O", 0.7153, 0.5773, 0.6974], ["O", 0.607, 0.1367, 0.9719], ["Al", 0.9618, 0.2812, 0.6265], ["O", 0.5547, 0.4574, 0.9162], ["O", 0.1311, 0.8417, 0.8741], ["O", 0.2443, 0.634, 0.7149], ["O", 0.8514, 0.693, 0.6373], ["O", 0.5336, 0.202, 0.6127], ["Al", 0.7396, 0.9225, 0.6966], ["O", 0.3666, 0.5489, 0.7977], ["O", 0.0719, 0.6338, 0.7863], ["Al", 0.0225, 0.4464, 0.6994], ["Al", 0.3513, 0.6677, 0.8328], ["O", 0.3098, 0.8903, 0.511], ["Al", 0.1981, 0.7256, 0.905], ["Al", 0.7598, 0.1768, 0.84], ["Ga", 0.3381, 0.8842, 0.5711], ["O", 0.7495, 0.4778, 0.5528], ["O", 0.9227, 0.3994, 0.6612], ["Al", 0.8272, 0.3592, 0.5357], ["O", 0.6945, 0.0622, 0.4714], ["O", 0.8825, 0.8749, 0.9842], ["O", 0.2005, 0.9855, 0.5774], ["O", 0.5477, 0.708, 0.6371], ["Al", 0.0594, 0.4991, 0.8977], ["O", 0.0599, 0.4119, 0.8481], ["Al", 0.9093, 0.8689, 0.527], ["Al", 0.0743, 0.7329, 0.8332], ["O", 0.8478, 0.2233, 0.7328], ["Al", 0.6869, 0.4754, 0.785], ["Al", 0.3692, 0.9473, 0.8064], ["O", 0.3536, 0.2802, 0.6657], ["O", 0.6862, 0.722, 0.5585], ["O", 0.8604, 0.3103, 0.9754], ["Al", 0.1865, 0.1236, 0.7671], ["Al", 0.6439, 0.58, 0.5415], ["Ga", 0.3679, 0.4502, 0.5362], ["Al", 0.8508, 0.6271, 0.8924], ["O", 0.5793, 0.4202, 0.8228], ["O", 0.8377, 0.4549, 0.7973], ["O", 0.7506, 0.3124, 0.8807], ["Al", 0.9982, 0.5035, 0.8079], ["O", 0.4469, 0.9502, 0.6036], ["Al", 0.8087, 0.8353, 0.9362], ["Al", 0.8666, 0.3359, 0.9204], ["O", 0.3578, 0.7985, 0.8056], ["O", 0.0217, 0.9516, 0.5038], ["O", 0.9937, 0.6044, 0.7044], ["Al", 0.8503, 0.652, 0.6914], ["Al", 0.894, 0.3186, 0.774], ["O", 0.2853, 0.7448, 0.5932], ["Al", 0.6878, 0.1664, 0.6386], ["Al", 0.0381, 0.2133, 0.8501], ["Al", 0.5984, 0.0542, 0.9233], ["O", 0.1502, 0.5306, 0.5851], ["O", 0.904, 0.4872, 0.9145], ["O", 0.8672, 0.3686, 0.4791], ["O", 0.0485, 0.0665, 0.7526], ["Al", 0.7026, 0.0801, 0.53], ["O", 0.4898, 0.6528, 0.7204], ["O", 0.6863, 0.2915, 0.6704], ["O", 0.8802, 0.7515, 0.4914], ["O", 0.7964, 0.0148, 0.8311], ["O", 0.3559, 0.392, 0.5931], ["O", 0.1634, 0.2101, 0.8128], ["O", 0.5172, 0.0046, 0.803], ["O", 0.6465, 0.8238, 0.8445], ["Al", 0.118, 0.2488, 0.9323], ["O", 0.9659, 0.9369, 0.6175], ["O", 0.8871, 0.9715, 0.7149], ["O", 0.7828, 0.681, 0.9409], ["O", 0.5079, 0.5433, 0.5659], ["O", 0.2855, 0.9968, 0.7592], ["O", 0.1371, 0.4003, 0.9344], ["O", 0.6757, 0.0636, 0.5919], ["O", 0.131, 0.7185, 0.5154], ["O", 0.9768, 0.622, 0.8569], ["Al", 0.6523, 0.4333, 0.8741], ["O", 0.4824, 0.6459, 0.8652], ["Al", 0.3868, 0.2704, 0.722], ["O", 0.113, 0.626, 0.9352], ["Al", 0.6203, 0.6794, 0.8396], ["O", 0.6662, 0.3862, 0.7399], ["Al", 0.4223, 0.3987, 0.8085], ["O", 0.1035, 0.1724, 0.9809], ["O", 0.5182, 0.1895, 0.7301], ["Al", 0.5272, 0.1518, 0.7853], ["O", 0.3953, 0.2806, 0.9549], ["Ga", 0.1755, 0.9885, 0.5184], ["Al", 0.6593, 0.4355, 0.6856], ["O", 0.3444, 0.7526, 0.9206], ["O", 0.6372, 0.1066, 0.8711], ["O", 0.7488, 0.8953, 0.6385], ["O", 0.2138, 0.3587, 0.5235], ["O", 0.7964, 0.7689, 0.7232], ["O", 0.6753, 0.192, 0.7899], ["O", 0.1664, 0.4215, 0.6801], ["Al", 0.3716, 0.9, 0.9368], ["Al", 0.241, 0.9168, 0.7125], ["O", 0.4785, 0.9722, 0.9097], ["O", 0.3482, 0.5235, 0.9351], ["O", 0.4025, 0.2317, 0.8017], ["O", 0.0149, 0.512, 0.5136], ["Al", 0.9928, 0.9179, 0.7537], ["Al", 0.5218, 0.0677, 0.5837], ["Al", 0.8254, 0.0071, 0.6048], ["Al", 0.4575, 0.3254, 0.6282], ["Al", 0.9208, 0.9355, 0.8499], ["Al", 0.1077, 0.6762, 0.7343], ["O", 0.5466, 0.6753, 0.9665], ["O", 0.8478, 0.1587, 0.6231], ["O", 0.7474, 0.2274, 0.5268], ["O", 0.1973, 0.0174, 0.6734], ["Al", 0.1718, 0.0033, 0.8816], ["O", 0.649, 0.6289, 0.7848], ["Al", 0.9709, 0.7767, 0.6194], ["O", 0.0294, 0.0462, 0.8606], ["Al", 0.229, 0.4446, 0.6264], ["Al", 0.2177, 0.6479, 0.5557], ["O", 0.0317, 0.1868, 0.6709]]}, "definitions": "The barrier for holes is the channel's valence edge less the insulator's, and that for electrons is the insulator's conduction edge less the channel's. By our own rule, the glass's valence edge passes over one filled level for every 20 anions, which in oxides usually puts it 0.2 to 0.7 eV under the highest, and with nitrogen can put it further. Its conduction edge passes over up to as many empty levels that are spread over fewer than ten atoms.", "run_times": ["r²SCAN and HSE06 on the channel's crystal in our DFT code (8 atoms): 85 s on 16 vCPUs (Intel Xeon).", "melt, quench and vibrations of the glass with PET-MAD, 6 runs (125 atoms): 2,882 to 3,469 s each on 4 vCPUs (AMD EPYC).", "r²SCAN relaxation of the glass in our DFT code, 6 runs (125 atoms): 82 to 259 s each on 16 vCPUs (AMD EPYC).", "levels of the glass in our DFT code, once with HSE06 and twice with dielectric-dependent PBE0, 6 runs (125 atoms): 186 to 327 s each on 16 vCPUs (AMD EPYC).", "melt and quench of the insulator on the channel with PET-MAD, 10 runs (255 atoms): 590 to 1,757 s each on 16 vCPUs (AMD EPYC, Intel Xeon).", "r²SCAN relaxation of the stack in our DFT code, 10 runs (255 atoms): 200 to 694 s each on 16 vCPUs (AMD EPYC, Intel Xeon)."]}